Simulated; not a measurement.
{"property": "XPS core-level shifts at a defect", "host": "cubic BN", "formula": "BN", "space_group": "F-43m", "defect": "an interstitial H", "symbol": "H_i(-1)", "charge": -1, "series": ["Core-level shifts of the host's atoms around an interstitial guest in cubic BN"], "method": "Every value is calculated by DFT, and not measured, in the plane-wave PAW program VASP 6.6.1. The cell has 216 sites, on a lattice from r²SCAN in our DFT code, with one mean-value k-point, a cutoff of 410 eV and the PAW files B_GW, H and N. The start is the lowest state of this charge in an earlier search of many sites, shapes and spins, in r²SCAN and HSE06. Its relaxation is in the meta-GGA r²SCAN, as a closed shell. That state's bonds, charges and core levels are used to choose at most three atoms, within 5.5 Å of the defect. On that structure, r²SCAN, the screened hybrid HSE06 and the GGA PBEsol give each one's binding energy as the difference of two total energies (ΔSCF), without and with a whole core hole. Its electron leaves the cell, the valence electrons relax, and the atoms and the other core electrons are held. The hole has no spin, and there is no spin–orbit coupling. Such an energy holds a constant of the PAW file, so only its shift is given, from a reference in the same supercell. Our own code aligns each cell with the perfect one by its far atoms' core levels, and takes out the potential of a charged defect's images, as Kumagai and Oba's point charges (Phys. Rev. B 89, 195205) in the crystal's calculated static permittivity. Bader charges are from critic2, with the smooth valence density summed in the whole density's basins, so they can differ from all-electron ones. The warm-ups start from neutral atoms' density, which in a charged cell draws a harmless warning from VASP's mixer (BRMIX).", "definitions": "A positive shift is to a higher binding energy. It's that between two peaks of one sample, with one Fermi level, in the limit of few defects. A defect that moves the Fermi level also moves all the peaks together, which isn't counted. A charged defect's own potential is counted, with no screening by free carriers or by a nearby defect of the other sign. The initial-state part is from the Kohn–Sham core level in the ground state, and the screening part is the rest, which is negative where the electrons screen the hole better than at the reference. The final state is the one that an SCF with a closed shell reached, and there are no satellites, widths or intensities. Few atoms lie beside a dilute defect, so a shift doesn't show that its peak could be seen. A small v is a vacancy.", "lab_check": "This method missed its lab check, whose mark was a mean miss of 25%. On 36 shifts of a host's atom with one or two known bonds changed, r²SCAN's mean miss was 0.63 eV, or 56% of the measured shifts' mean size (59% in HSE06 and 52% in PBEsol). Of the 34 that were measured at 0.3 eV or more, it gave 33 the right sign and 1 almost no shift, but it gave the smaller shift of Si–H in silicon the wrong sign. All are lines of O, C, Si, Ge or As, so no metal's line was checked, and none was measured at a lone defect in a bulk crystal. They are of the same bond at a surface, at an interface or in a film, where its strain, screening and charge differ. Our shift was too large in 13 of the 14 where our defect was charged (mostly O–H), and too small in 15 of the 22 where it was neutral. On 6 shifts between two forms of a guest, mostly in heavily doped or implanted samples, r²SCAN's mean miss was 2.55 eV (89%), with every sign right. Most of that miss is from two shifts in SiO₂ between forms of opposite charge, which it made about 2.5 times too large.", "known_error": "In our tests in r²SCAN, a cell about twice as large moved 35 shifts at 16 charged defects by a mean 0.02 eV (1.5% of their mean size) and at most 0.08, and 12 shifts at 6 neutral ones by a mean 0.04 eV (6%) and at most 0.15, at a deep defect in silicon. A cutoff of 600 eV with harder PAW files for the light elements moved 20 shifts by a mean 0.01 eV (0.7%). Like atoms' core levels in the perfect cells differ by up to 0.04 eV, and mostly by under 0.01, so a shift of under 0.1 eV means little. Searching 61 defects again, with three times the random moves, found a lower state at 7 of their 183 stable charges (4%).", "notes": ["H has no core level.", "In our test on one pair of gas molecules, the frozen core of this PAW file for B made the B 1s shift 7% larger than all-electron ΔSCF's in PySCF."], "lines": [{"line": "B 1s", "atom": "B2", "which": "the B whose bonds the defect changes most, or one of several such, which is on or near a site of its own, 1.2 Å from the nearest part of the defect", "neighbours_in_r²SCAN": "1 H at 1.18 Å and 4 N at 1.57 to 1.98 Å", "Bader_charge_in_r²SCAN_e": 2.1, "against": "the line of B in the perfect crystal", "shift_eV": {"r²SCAN": -1.77, "HSE06": -1.75, "PBEsol": -1.75}, "agreement_between_methods": "The three methods agree on the sign. They span 0.02 eV, or 1% of their mean size.", "parts_in_r²SCAN_eV": {"initial_state": -1.34, "screening": -0.43}, "alignment_and_images_included_in_r²SCAN_eV": -0.48, "reference_sites_in_r²SCAN": [{"neighbours": "4 N at 1.56 Å", "Bader_charge_e": 2.19}]}, {"line": "N 1s", "atom": "N17", "which": "the N whose bonds the defect changes most, or one of several such, which is on or near a site of its own, 3.2 Å from the nearest part of the defect", "neighbours_in_r²SCAN": "4 B at 1.51 to 1.98 Å", "Bader_charge_in_r²SCAN_e": -2.15, "against": "the line of N in the perfect crystal", "shift_eV": {"r²SCAN": -2.07, "HSE06": -2.14, "PBEsol": -2.05}, "agreement_between_methods": "The three methods agree on the sign. They span 0.09 eV, or 4% of their mean size.", "parts_in_r²SCAN_eV": {"initial_state": -1.94, "screening": -0.13}, "alignment_and_images_included_in_r²SCAN_eV": -0.46, "reference_sites_in_r²SCAN": [{"neighbours": "4 B at 1.56 Å", "Bader_charge_e": -2.19}]}], "structure_in_r²SCAN": {"shape": "One H lies between the sites, with 1 B at 1.18 Å.", "largest_force_eV_per_Å": 0.02, "triplet_above_the_closed_shell_at_this_structure_and_k_point_eV": 4.05, "nearest_and_most_shifted_atoms": {"columns": "atom, x, y and z (Å from the defect's middle), Bader charge (e), and initial-state shift (eV; B 1s and N 1s) from its own site in the perfect crystal, or for one of the defect's own atoms from its reference", "rows": ["H1 0.000 0.000 0.000 -0.62 –", "B2 0.683 -0.683 -0.682 +2.10 -1.34", "B3 -0.917 0.917 -0.890 +2.19 -0.41", "B4 0.890 0.917 0.918 +2.19 -0.41", "B5 -0.917 -0.891 0.918 +2.19 -0.41", "N6 -0.045 0.044 -1.866 -2.21 -0.98", "N7 1.867 0.044 0.045 -2.21 -0.98", "N8 -0.045 -1.867 0.045 -2.21 -0.98", "N9 -0.016 1.870 0.016 -2.20 -0.67", "N10 -1.871 0.015 0.016 -2.20 -0.67", "N11 -0.015 0.015 1.871 -2.20 -0.67", "B12 0.884 0.913 -2.707 +2.20 -0.67", "B13 2.707 0.913 -0.884 +2.20 -0.67", "B14 0.885 -2.707 0.913 +2.20 -0.67", "B15 2.707 -0.885 0.914 +2.20 -0.67", "B16 -0.913 -2.707 -0.884 +2.20 -0.67", "N17 1.827 -1.828 -1.827 -2.15 -1.94", "B18 2.678 -0.912 -2.678 +2.20 -0.84", "B19 2.679 -2.679 -0.912 +2.20 -0.85", "B20 0.912 -2.679 -2.678 +2.20 -0.85"]}, "primitive_cell_Å": ["1.8049 -1.8049 0.0000", "-1.8049 0.0000 -1.8049", "1.8049 1.8049 0.0000"], "supercell_matrix": [[-3, 0, 3], [-3, 0, -3], [-3, -6, -3]], "nearest_image_Å": 10.8}, "run_times": ["r²SCAN relaxation in VASP, with core levels and a triplet's single point (217 atoms): 301 s on 16 vCPUs (AMD EPYC).", "r²SCAN relaxation of the perfect cell in VASP, with core levels (216 atoms): 154 s on 16 vCPUs (AMD EPYC).", "r²SCAN single point in VASP, and its Bader charges in critic2, 2 runs (216 to 217 atoms): 142 to 168 s each on 16 vCPUs (AMD EPYC).", "r²SCAN single points without a core hole and with each, in VASP, from a semilocal warm-up, 3 runs (216 to 217 atoms): 161 to 410 s each on 16 vCPUs (AMD EPYC).", "HSE06 single point without a core hole, in VASP, from a semilocal warm-up, 2 runs (216 to 217 atoms): 504 to 555 s each on 16 vCPUs (AMD EPYC, Intel Xeon).", "HSE06 single point with a core hole, in VASP, from a semilocal warm-up, 4 runs (216 to 217 atoms): 319 to 511 s each on 16 vCPUs (AMD EPYC, Intel Xeon).", "PBEsol single points without a core hole and with each, in VASP, from a semilocal warm-up, 3 runs (216 to 217 atoms): 101 to 156 s each on 16 vCPUs (AMD EPYC, Intel Xeon).", "PBEsol single point without a core hole, in VASP, from a semilocal warm-up (216 atoms): 150 s on 16 vCPUs (AMD EPYC)."]}